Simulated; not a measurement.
{"subject": "Diffusion of one Ti adatom on Si(100)-(2×1), with one H on each dimer atom", "series": ["Adatoms on Si(100)-(2×1), with one H on each dimer atom, in which the adatom changes"], "substrate": "The cell has H₂₄Si₅₆ and one adatom, in 10.87 × 10.87 Å at 90°, and is 25.8 Å high. The slab was cut from the bulk crystal, with 7 atomic layers and an H-capped back. The lowest 2 layers and their H are held. Its lattice constants are r²SCAN+rVV10's. This is the flat monohydride, whereas a wafer that was last cleaned in HF is rougher and richer in H. The clean slab was relaxed in each semilocal method, also from one random shake, which found nothing lower by over 0.02 eV.", "method": {"r²SCAN+rVV10": "Plane-wave PAW in the DFT code, with a cutoff of 510 eV (the middle of a smooth one), 2 × 2 k-points shifted off Γ, Gaussian smearing of 0.01 eV extrapolated to zero, and a dipole correction. Spin is collinear, with a free moment. Each site and saddle is converged to 0.03 eV/Å on DFT's own forces, and each saddle's DFT curvature along its path is negative or nearly zero, unless a doubt says otherwise. Forces had an SCF tolerance of 1e-6 eV an atom, which is looser than the default. Each energy had the default, and the program's search for lower electronic states.", "rev-vdW-DF2": "Converged in the same way in the same cell, with a cutoff of 510 eV. Its points began at r²SCAN+rVV10's, and it had no search of its own for other sites or paths.", "PBEsol": "Converged in the same way in the same cell, with a cutoff of 510 eV. r²SCAN+rVV10's points didn't give its barriers, so it had a search of its own, from those paths.", "HSE06+D3(BJ)": "Single points on r²SCAN+rVV10's structures, at 510 eV, with the search for lower electronic states. D3 has its published weights, under which its coefficients can jump along a path, so the barriers are HSE06's without it. Only each route's highest saddle was repeated.", "search": "The learned potential PET-MAD-S v1.6.0 and then PET-OMat-S v1.0.0, corrected to this case's 768 r²SCAN+rVV10 points, proposed the structures. From 15 unlike places it found 36 sites and traced 168 paths between sites. Exchange with the surface's atoms isn't covered. Every energy here is DFT's, but which sites a saddle joins, and the stability of each point in other directions, rest on that corrected potential. Two uncorrected potentials also relaxed starts on and between the surface's caps. DFT tried 2 proposals of theirs, which gave no site under the lowest until then. One more round let routes stop at minima beneath the surface that lie above the lowest site, and gave no clearly lower route on the corrected potential.", "left_out": "The energies have no zero-point or thermal part, and no spin–orbit coupling. The cell is neutral, and the surface has no defects but those named."}, "known_errors": ["Against 87 measured barriers on flat faces, mostly of metals, r²SCAN+rVV10's median error is 26% (0.08 eV), more often too high than too low, which misses our mark of 20%. Between cases that share an adatom or a substrate and differ by over 0.1 eV, it has the right order in 169 of 186 pairs, with a mean error of 47% of the mean difference. The measurements have errors too, and those of different laboratories sometimes differ severalfold. Only 9 of them aren't on metals (Ge(001), Si(001), TiO2(110), graphene), and there the median error is 31% (0.09 eV), or 26% in PBEsol.", "Against 26 measured adsorption energies of metal atoms, nearly all on metals, r²SCAN+rVV10's median error is 26% (0.53 eV; always guessing the measured median gives 15%), and it binds too strongly in 21. That misses our mark of 10%.", "A harder search from other starts, begun on another potential, was made for 19 random cases of this sort (4 slower ones, on the less symmetric faces above all, had not ended, and may do worse). It changed 1 of 18 barriers by over 0.03 eV (+0.12 eV), and 3 more had a value in only one of the searches. Rearranged structures are only met by chance, and it met one over 0.1 eV below the usual search's lowest in 4 of those cases. In one its lowest site was 0.1 eV (3%) lower.", "Thicker or wider slabs of this sort weren't tried with an adatom."], "meanings": "An adsorption energy is from the clean slab and the free atom, and is negative where the atom binds. A barrier for hopping is the highest saddle on the lowest route that was found from the adatom's lowest site to a copy of it, less that site's energy. A structure counts as rearranged, and not as a site, if an atom of the slab has left its place, or if the adatom lies over 2 Å below where it would touch the slab from above (by covalent radii). Hydrogen isn't counted in that height, and at a site the hydrogens may have turned, and one may have left its atom, by up to 4.2 Å.", "doubts": ["Some of these results are doubtful; see the notes after them."], "energies_eV": {"barrier for hopping, in the easiest direction": {"rev-vdW-DF2": 0.969, "HSE06": 0.794}, "barrier for hopping, in any other direction": {"r²SCAN+rVV10": 1.116, "rev-vdW-DF2": 1.199, "PBEsol": 1.349, "HSE06": 0.932}, "adsorption energy": {"r²SCAN+rVV10": -2.95, "rev-vdW-DF2": -3.321, "PBEsol": -4.094, "HSE06+D3(BJ)": -2.925}, "adsorption energy in a structure with a surface bond to H opened": {"r²SCAN+rVV10": -2.304, "rev-vdW-DF2": -2.523, "PBEsol": -3.058}, "adsorption energy in the rearranged structure": {"r²SCAN+rVV10": -3.176}}, "not_found": ["The barrier for hopping in the easiest direction isn't given in PBEsol, as an earlier round of the search had converged a lower route, and which is right wasn't settled."], "agreement_between_methods": ["The barrier for hopping spans 0.175 eV among these 3 methods, or 19% of their mean size.", "The adsorption energy spans 1.169 eV among these 4 methods, or 35% of their mean size.", "The adsorption energy in a structure with a surface bond to H opened spans 0.754 eV among these 3 methods, or 29% of their mean size.", "They agree on the sign of each energy that more than one of them gives."], "routes_in_r²SCAN+rVV10": {"barrier for hopping, in the easiest direction": "The route runs along the dimer rows. On the corrected potential the route has 7 moves, of 2.5, 0.3, 0.1, 0.0, 0.1, 0.3 and 2.5 Å, and advances by (-2.7, -2.7) Å. A move of under 0.3 Å is the surface's own rearrangement, such as a dimer's flip. At its highest saddle it is mostly the surface's atoms that move.", "barrier for hopping, in any other direction": "The route runs across the dimer rows. On the corrected potential the route has 18 moves, of 1.5, 1.0, 0.1, 0.3, 0.4, 0.6, 0.2, 1.7, 1.0, 1.0, 1.7, 0.2, 0.6, 0.4, 0.3, 0.1, 1.0 and 1.5 Å, and advances by (-5.4, 5.4) Å. A move of under 0.3 Å is the surface's own rearrangement, such as a dimer's flip. At its highest saddle it is mostly the surface's atoms that move."}, "sites_and_saddles_in_r²SCAN+rVV10": {"lowest site": {"nearest_neighbours_A": "2 Si at 2.53, 2 Si at 2.78, 4 Si at 2.84, 1 Si at 2.85", "height_over_the_clean_slab's_outermost_atom_A": -2.43, "most_displaced_atom_of_the_slab": "Si, by 0.14 Å", "adatom's_Bader_charge_e": 1.09, "adatom's_Hirshfeld_moment_muB": 1.8, "cell's_moment_muB": 3.0, "atoms_around_the_adatom_A": "Ti 0.00 0.00 0.00; Si -1.42 -1.42 -1.53; Si 1.42 1.42 -1.52; Si 1.84 -1.84 0.98; Si -1.84 1.84 0.98; Si 0.03 -2.83 -0.21; Si -2.83 0.03 -0.21; Si 2.83 -0.03 -0.21; Si 0.00 0.00 -2.84; Si -0.03 2.84 -0.21; H 1.46 -1.46 2.38; H -1.46 1.47 2.38"}, "saddle of the hop in the easiest direction": {"nearest_neighbours_A": "1 H at 1.78, 1 H at 1.87, 1 Si at 2.51, 1 Si at 2.58, 1 Si at 2.72", "height_over_the_clean_slab's_outermost_atom_A": -0.86, "most_displaced_atom_of_the_slab": "H, by 3.10 Å, with its neighbours 1 H at 1.18, 1 Ti at 1.78 Å", "adatom's_Hirshfeld_moment_muB": 1.44, "cell's_moment_muB": 2.0, "highest_filled_and_lowest_empty_level_at_the_sampled_k_points_from_the_vacuum_eV": {"r²SCAN+rVV10": [-4.34, -3.79], "HSE06+D3(BJ)": [-4.69, -3.61]}, "adatom's_rough_share_of_the_motion_along_the_path": 0.03, "atoms_around_the_adatom_A": "Ti 0.00 0.00 0.00; H -0.67 -0.48 1.58; H -1.61 -0.36 0.88; Si -1.08 1.01 -2.02; Si 0.00 2.55 -0.41; Si -2.65 -0.01 -0.58; Si 1.82 -1.87 -1.69; Si 0.42 -0.47 -3.08; H 3.28 -0.57 0.88; H 0.52 -3.34 0.88; Si 3.67 -0.96 -0.51; Si 0.91 -3.72 -0.52"}, "saddle of the hop in another direction": {"energy_over_the_lowest_site_eV": 1.116, "nearest_neighbours_A": "1 H at 2.05, 1 H at 2.39, 1 Si at 2.45, 1 Si at 2.63, 1 Si at 2.66, 1 Si at 2.77", "height_over_the_clean_slab's_outermost_atom_A": -0.42, "most_displaced_atom_of_the_slab": "H, by 1.45 Å, with its neighbours 1 Si at 1.51 Å", "adatom's_Bader_charge_e": 1.1, "adatom's_Hirshfeld_moment_muB": 1.78, "cell's_moment_muB": 2.0, "highest_filled_and_lowest_empty_level_at_the_sampled_k_points_from_the_vacuum_eV": {"r²SCAN+rVV10": [-4.08, -3.53], "HSE06+D3(BJ)": [-4.51, -3.25]}, "adatom's_rough_share_of_the_motion_along_the_path": 0.02, "atoms_around_the_adatom_A": "Ti 0.00 0.00 0.00; H -1.98 0.09 0.51; H 0.62 2.27 0.43; Si -2.22 0.13 -1.02; Si 0.48 -2.49 -0.69; Si 1.11 2.18 -1.03; Si -0.72 1.37 -2.30; Si 2.84 0.48 -1.05; Si 1.86 -1.33 -2.22; H 3.18 0.16 0.38; Si 0.58 0.00 -3.69; H 1.48 -3.43 -0.07"}, "rearranged structure": {"energy_over_the_lowest_site_eV": -0.226, "place": "beneath the surface", "nearest_neighbours_A": "1 H at 1.97, 1 Si at 2.38, 2 Si at 2.52, 1 Si at 2.60, 2 Si at 2.68, 2 Si at 2.78", "height_over_the_clean_slab's_outermost_atom_A": -2.45, "most_displaced_atom_of_the_slab": "H, by 1.43 Å, with its neighbours 1 Si at 1.49 Å", "adatom's_Bader_charge_e": 1.21, "adatom's_Hirshfeld_moment_muB": 1.1, "cell's_moment_muB": 2.0, "highest_filled_and_lowest_empty_level_at_the_sampled_k_points_from_the_vacuum_eV": {"r²SCAN+rVV10": [-4.4, -3.97]}, "atoms_around_the_adatom_A": "Ti 0.00 0.00 0.00; H -0.53 0.54 1.82; Si 1.41 -1.41 1.29; Si 1.43 1.33 -1.59; Si -1.33 -1.43 -1.59; Si -1.59 1.59 1.31; Si 0.04 2.67 -0.10; Si -2.67 -0.04 -0.10; Si 2.78 -0.03 -0.13; Si 0.02 -2.78 -0.13; Si 0.05 -0.05 -2.93; H 2.27 -2.27 2.15; Si 1.91 3.52 1.07; Si -3.52 -1.91 1.07; Si 3.62 1.82 1.06; Si -1.82 -3.62 1.06"}, "structure with a surface bond to H opened": {"found": "Apart from the search, by a relaxation that began with the atom inside such a bond. Here one Si–H bond has gone from 1.49 to 3.93 Å, with that H 1.77 Å from the adatom. Any other method relaxed this structure. The adatom then moved by 1.2 Å in PBEsol, so the methods' structures may differ.", "nearest_neighbours_A": "1 H at 1.77, 1 H at 1.98, 1 Si at 2.58, 1 Si at 2.73, 1 Si at 2.76", "height_over_the_clean_slab's_outermost_atom_A": -0.1, "most_displaced_atom_of_the_slab": "H, by 2.93 Å, with its neighbours 1 Ti at 1.77 Å", "adatom's_Hirshfeld_moment_muB": 1.64, "atoms_around_the_adatom_A": "Ti 0.00 0.00 0.00; H -0.58 0.65 1.54; H -0.60 -1.88 0.06; Si 2.29 0.36 -1.13; Si 0.62 -0.54 -2.61; Si -0.32 -2.35 -1.40; H -0.99 3.67 0.10; H -3.71 0.96 0.10; Si -0.89 0.86 -3.79; Si -2.31 2.27 -2.51"}}, "in_the_other_searches": {"PBEsol": {"lowest site": {"nearest_neighbours_A": "1 Si at 2.44, 1 Si at 2.47, 2 Si at 2.79, 2 Si at 2.80, 2 Si at 2.83, 1 Si at 2.84", "size_of_the_adatom's_moment_muB": 1.04}, "saddle of the easiest hop": {"nearest_neighbours_A": "1 H at 2.08, 1 Si at 2.50, 2 Si at 2.53, 1 Si at 2.61", "size_of_the_adatom's_moment_muB": 1.47}}}, "clean_surface": {"band_edges_on_a_Γ_centred_2x2_mesh_from_the_vacuum_eV": {"r²SCAN+rVV10": [-5.19, -3.77], "HSE06+D3(BJ)": [-5.43, -3.59]}, "the_same_at_the_k_points_of_the_adatom's_runs,_which_can_miss_the_edges": {"r²SCAN+rVV10": [-5.24, -3.56], "HSE06+D3(BJ)": [-5.49, -3.37]}}, "free_atom": {"moment_muB": {"r²SCAN+rVV10": 4.0, "rev-vdW-DF2": 3.5, "PBEsol": 4.0, "HSE06+D3(BJ)": 2.0}, "note": "Each is that method's lowest state, while the real atom has 2 unpaired electrons (by ASE's table)."}, "notes_on_the_results": {"doubts": ["The search's lowest site opens no bond of the surface's caps. A separate start, with the atom inside one of the surface's bonds to H, ended with one Si–H bond open, 0.65 eV higher in r²SCAN+rVV10. That is only a local minimum, and the search itself converged a lower one with such a bond open, 0.00 eV above its lowest site.", "The search in r²SCAN+rVV10 and PBEsol ended with a site or path that DFT hadn't converged and that might change a barrier.", "The search met a structure in which the atom has gone beneath the surface, or displaced or reacted with its atoms, and which is 0.23 eV lower in r²SCAN+rVV10 and 0.27 eV lower in PBEsol. So any barriers are those of a metastable adatom, and the barrier to that structure, which wasn't calculated, may be lower.", "In r²SCAN+rVV10 and PBEsol a path between sites that is lower than the hop leads down into a rearranged structure, on the corrected potential. It wasn't counted as a hop, so the atom may well sink or react before it hops, and no rates are given.", "At the lowest site the atom lies within the top layers, with six or more of their atoms around it, so it is no ordinary adatom.", "At the saddle of the hop in the easiest direction one Si–H bond has gone from 1.49 to 3.68 Å, with that H 1.78 Å from the adatom. So that barrier is of a move that breaks or stretches such a bond, and only the corrected potential says that it's remade afterwards.", "In r²SCAN+rVV10 the lowest site has partly filled or nearly touching levels, so the energy and moment there may depend on the cell and the k-mesh, and no polaron was sought.", "For the lowest site, the program warned in HSE06+D3(BJ) of changed filling.", "In HSE06+D3(BJ) the lowest site has partly filled or nearly touching levels, so the energy and moment there may depend on the cell and the k-mesh, and no polaron was sought."]}, "run_times": ["r²SCAN+rVV10 relaxation of a clean slab (80 atoms): 49 s on 16 vCPUs (AMD EPYC).", "search for sites and paths on the learned potential PET-MAD-S v1.6.0 (81 atoms): 4,327 s on 8 vCPUs (AMD EPYC).", "r²SCAN+rVV10 single points that steer the search in the DFT code, 142 runs (81 atoms): 47 to 630 s each on 16 vCPUs (AMD EPYC, AMD EPYC 9755, Intel Xeon, Intel Xeon 6975P-C, Intel Xeon Platinum 8259CL).", "search for sites and paths on the learned potential PET-OMat-S v1.0.0, corrected to the DFT points so far, 27 runs (81 atoms): 1,205 to 8,409 s each on 16 vCPUs (AMD EPYC, Intel Xeon).", "r²SCAN+rVV10 points that settle a minimum, and its search for lower states, in the DFT code, 5 runs (81 atoms): 166 to 865 s each on 16 vCPUs (AMD EPYC, Intel Xeon).", "r²SCAN+rVV10 points that settle a saddle, and its search for lower states, in the DFT code, 30 runs (81 atoms): 140 to 2,350 s each on 16 vCPUs (AMD EPYC, AMD EPYC 9755, Intel Xeon, Intel Xeon 6975P-C).", "search for sites between the caps, on the learned potential PET-MAD-S v1.6.0 (81 atoms): 116 s on 16 vCPUs (AMD EPYC).", "search for sites between the caps, on the learned potential PET-OMat-S v1.0.0 (81 atoms): 97 s on 16 vCPUs (AMD EPYC).", "r²SCAN+rVV10 single points that steer the search in the DFT code, 49 runs (81 atoms): 11 to 31 s each on one H100.", "r²SCAN+rVV10 points that settle a saddle, and its search for lower states, in the DFT code, 19 runs (81 atoms): 29 to 179 s each on one H100.", "r²SCAN+rVV10 points that settle a minimum, and its search for lower states, in the DFT code, 5 runs (81 atoms): 33 to 87 s each on one H100.", "r²SCAN+rVV10 single point of a clean slab, with the search for lower states, in the DFT code (80 atoms): 44 s on 16 vCPUs (AMD EPYC).", "r²SCAN+rVV10 states of a free atom in the DFT code (1 atoms): 75 s on 8 vCPUs (AMD EPYC).", "r²SCAN+rVV10 single point of a clean slab, for its band edges, in the DFT code (80 atoms): 6 s on one H200.", "rev-vdW-DF2 relaxation of a clean slab, 2 runs (80 atoms): 25 to 51 s each on 16 vCPUs (AMD EPYC).", "rev-vdW-DF2 points that settle a minimum, and its search for lower states, in the DFT code, 2 runs (81 atoms): 40 to 57 s each on one H100.", "PBEsol relaxation of a clean slab, 2 runs (80 atoms): 16 to 35 s each on 16 vCPUs (AMD EPYC).", "PBEsol points that settle a minimum, and its search for lower states, in the DFT code, 4 runs (81 atoms): 37 to 69 s each on one H100.", "rev-vdW-DF2 single point of a clean slab, with the search for lower states, in the DFT code (80 atoms): 38 s on 16 vCPUs (AMD EPYC).", "rev-vdW-DF2 states of a free atom in the DFT code (1 atoms): 124 s on 8 vCPUs (AMD EPYC).", "rev-vdW-DF2 points that settle a saddle, and its search for lower states, in the DFT code, 4 runs (81 atoms): 29 to 51 s each on one H100.", "PBEsol single point of a clean slab, with the search for lower states, in the DFT code (80 atoms): 31 s on 16 vCPUs (AMD EPYC).", "PBEsol states of a free atom in the DFT code (1 atoms): 69 s on 8 vCPUs (AMD EPYC).", "PBEsol points that settle a saddle, and its search for lower states, in the DFT code, 22 runs (81 atoms): 27 to 88 s each on one H100.", "PBEsol single points that steer the search in the DFT code, 74 runs (81 atoms): 12 to 32 s each on one H100.", "HSE06+D3(BJ) single point of a clean slab, with the search for lower states, in the DFT code (80 atoms): 23 s on one H200.", "HSE06+D3(BJ) states of a free atom in the DFT code (1 atoms): 41 s on 8 vCPUs (AMD EPYC).", "HSE06+D3(BJ) single point of a clean slab, for its band edges, in the DFT code (80 atoms): 9 s on one H200.", "HSE06+D3(BJ) single points, with the search for lower states, in the DFT code (81 atoms): 112 s on one H100."]}